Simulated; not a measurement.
{"formula": "Cs3Pb2CeSe6", "space_group": "C2/m", "property": "plasma frequency and Fermi velocity", "method": {"name": "r²SCAN+rVV10", "program": "The DFT code and BoltzTraP2 26.3.1", "known_error": "In our tests on 28 metals, its plasma frequencies missed the measured ones by 13% in the median and were mostly too high, most of all in the magnets Fe and FeSn, at 1.7 and 2.6 times the measured."}, "notes": ["BoltzTraP2 interpolated the bands from 398 irreducible k-points. The sums over the Fermi surface are at 300 K, without spin–orbit coupling. The plasma frequency is Drude's, unscreened. All electrons are taken to have one mean free path λ, which isn't calculated. Correlations that make electrons heavier are left out.", "Where Ce's 4f states lie at the Fermi level, their correlation can make the real velocity and plasma frequency far lower.", "The remaining notes are on the crystal's structure and ground state.", "r²SCAN leaves the 4f electron of trivalent Ce at the Fermi level, which can make an insulator a metal. A partly filled 4f shell has several states in r²SCAN, and a calculation can end in one that is up to 0.1 eV per atom above the lowest."], "values": {"plasma_frequency_eV": 1.42, "rms_fermi_velocity_1e5_m_per_s": 2.12, "resistivity_times_mean_free_path_1e-16_ohm_m2": 54.3, "lowest_plasma_frequency_eV": 0.42, "highest_plasma_frequency_eV": 1.75, "resistivity_times_mean_free_path_along_best_axis_1e-16_ohm_m2": 36.3, "resistivity_times_mean_free_path_along_worst_axis_1e-16_ohm_m2": 434}, "structure": {"cell": {"a": 7.55, "b": 13.059, "c": 8.658, "beta": 106.74}, "sites": [["Cs", "2a", 0, 0, 0], ["Cs", "4g", 0, 0.3256, 0], ["Pb", "4h", 0, 0.1657, 0.5], ["Ce", "2d", 0, 0.5, 0.5], ["Se", "4i", 0.2483, 0, 0.6947], ["Se", "8j", 0.222, 0.3413, 0.6908]], "relaxed_in": "r²SCAN+rVV10", "starting_structure": "a calculated one from the Alexandria database"}, "ground_state": {"method": "r²SCAN+rVV10", "program": "dft", "energy_above_hull_meV_per_atom": 45, "magnetic_order": "none"}, "notes_on_the_results": {"notes": ["The plasma frequency is 1.75 eV at 2° from a, 1.68 along b and 0.42 at 2° from the normal to the ab plane, with a root mean square of 1.42. On their own k-mesh, these sums have 0.58 states per eV and atom at the Fermi level.", "The resistivity times λ is 36.3 × 10⁻¹⁶ Ω m² at 2° from a, 39.3 along b and 434 at 2° from the normal to the ab plane, with a harmonic mean of 54.3.", "The remaining notes are on the crystal's structure and ground state.", "The ground state's Fermi level lies about 0.2 eV below a gap of about 0.7 eV, with 1 hole between them for every 12 atoms."]}, "run_times": {"this_property": ["r²SCAN+rVV10 single point with band energies, 5 runs (12 atoms, 108 k-points): from 17 s to 46 s (both of those: bands at 320 k-points) on 16 vCPUs, summing to 2.6 min.", "BoltzTraP2, band interpolation and Boltzmann transport, 3 runs (12 atoms, 3 bands): from 3 s (55 irreducible k-points) to 4 s (398 irreducible k-points) on 4 vCPUs (Intel Xeon), summing to 10 s.", "Together these used 42 vCPU-minutes."]}}